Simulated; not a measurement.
{"formula": "Sc5FeCu4", "space_group": "P4/mmm", "property": "plasma frequency and Fermi velocity", "method": {"name": "r²SCAN", "program": "The DFT code and BoltzTraP2 26.3.1", "known_error": "In our tests on 28 metals, its plasma frequencies missed the measured ones by 13% in the median and were mostly too high, most of all in the magnets Fe and FeSn, at 1.7 and 2.6 times the measured."}, "notes": ["BoltzTraP2 interpolated the bands from 1965 irreducible k-points. The sums over the Fermi surface are at 300 K, without spin–orbit coupling. The plasma frequency is Drude's, unscreened. All electrons are taken to have one mean free path λ, which isn't calculated. Correlations that make electrons heavier are left out.", "These are the figures of the magnetic order that is given, and can change much with that order.", "The remaining notes are on the crystal's structure and ground state.", "r²SCAN puts the magnetic metals Cr, Fe and Co too low in energy beside many of their compounds, so one that has been made can seem unstable, most of all where that element is among its competing phases.", "r²SCAN can give a metal moments that are too large, or that the real one lacks, and can choose the wrong order."], "caution": "The crystal's structure or ground state is in some doubt; see the notes after the results.", "structure": {"cell": {"a": 3.218, "c": 16.346}, "sites": [["Sc", "1a", 0, 0, 0], ["Sc", "2g", 0, 0, 0.1993], ["Sc", "2g", 0, 0, 0.401], ["Fe", "1d", 0.5, 0.5, 0.5], ["Cu", "2h", 0.5, 0.5, 0.0996], ["Cu", "2h", 0.5, 0.5, 0.2986]], "relaxed_in": "r²SCAN", "starting_structure": "a calculated one from the Alexandria database"}, "values": {"plasma_frequency_eV": 4.75, "rms_fermi_velocity_1e5_m_per_s": 4.25, "resistivity_times_mean_free_path_1e-16_ohm_m2": 10.1, "lowest_plasma_frequency_eV": 3.96, "highest_plasma_frequency_eV": 5.1, "resistivity_times_mean_free_path_along_best_axis_1e-16_ohm_m2": 8.66, "resistivity_times_mean_free_path_along_worst_axis_1e-16_ohm_m2": 15.2, "spin_polarisation_of_current_percent": 24}, "ground_state": {"method": "r²SCAN", "program": "dft", "energy_above_hull_meV_per_atom": 49, "magnetic_order": "ferromagnetic", "kind_of_order_is_decided_in_this_method": false}, "notes_on_the_results": {"notes": ["The plasma frequency is 5.10 eV in the ab plane and 3.96 along c, with a root mean square of 4.75.", "The resistivity times λ is 8.66 × 10⁻¹⁶ Ω m² in the ab plane and 15.2 along c, with a harmonic mean of 10.1.", "The mean plasma frequency is 3.73 eV for the majority spin and 2.94 eV for the minority spin, which add in squares. In these sums the two spins have 0.32 and 0.49 states per eV and atom, with root-mean-square velocities of 5.31 and 3.37 × 10⁵ m/s. With one relaxation time, the current's spin polarisation is 24%, in favour of the majority spin.", "The remaining notes are on the crystal's structure and ground state.", "The magnetic order is undecided, since the lowest states are too close to rank with confidence."]}, "run_times": {"this_property": ["r²SCAN single point with band energies, 13 runs (10 atoms, 484 k-points, spin-polarised): from 18 s (bands at 56 k-points) to 44 s (bands at 320 k-points) on 16 vCPUs (AMD EPYC), summing to 6.6 min.", "BoltzTraP2, band interpolation and Boltzmann transport, 5 runs (10 atoms): from 9 s (19 bands, 132 irreducible k-points) to 29 s (20 bands, 1,965 irreducible k-points) on 4 vCPUs (AMD EPYC), summing to 81 s.", "Together these used 1.9 vCPU-hours."]}}